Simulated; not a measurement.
{"property": "adsorption energy", "adsorbate": "PMe3", "adsorbate_name": "trimethylphosphine", "adsorbate_formula": "C3H9P", "surface": "α-cristobalite SiO₂(101) with 4.9 single silanols per nm²", "series": ["Adsorption of compounds of P on α-cristobalite SiO₂(101) with 4.9 single silanols per nm², changing the ligands", "Adsorption of the compounds MMe3 on α-cristobalite SiO₂(101) with 4.9 single silanols per nm², changing the central atom M", "Adsorption of PMe3 on the metals, nitrides and oxides that meet in selective deposition, changing the surface"], "definition": "The energy of the slab with one adsorbate, less those of the relaxed clean slab and the free adsorbate, so that a negative one means binding. It has no zero-point, thermal or spin–orbit term.", "method": "Plane-wave PAW DFT, with a dipole correction and Gaussian smearing of 0.01 eV, extrapolated to none. r²SCAN+rVV10 relaxed the slabs at a cutoff of 570 eV with the Γ point. rev-vdW-DF2, RPBE-D3, HSE06-D3 and ωB97M-V are self-consistent single points on those structures, at 510 eV (570 for ωB97M-V). D3 is the dftd3 library's, with zero damping for RPBE and Becke–Johnson damping for HSE06. The free adsorbate is in a box, at Γ, relaxed from a conformer that the learned potential OrbMol chose. The DFT code's cutoffs are the middle of a smooth edge, and its single points have its search for lower electronic states. The slab's runs have no spin, and that with the adsorbate was tested for a magnetic state.", "slab": "The slab was cut from the bulk crystal, with two sheets of tetrahedra. Its lowest layers are held at the bulk's places, and their cut bonds are capped with H. Its top was annealed with the learned potential PET-MAD-S 1.6, and r²SCAN+rVV10 then chose among several forms. Its cell has 64 O, 32 Si and 16 H, and one adsorbate on one side, which is 0.61 per nm².", "search": "The learned potential PET-MAD with D3 and another learned potential proposed poses from 240 starts and 48 further moves. DFT took a few steps in 10 trials, and went on to relax 4. The search was for the whole molecule, and didn't look for its reactions, whose products may lie much lower. Starts were put in contact, so a barrier may lie between the gas and a structure here.", "known_errors": "Against 14 measured energies of small molecules on hydroxylated silica, r²SCAN+rVV10 failed our check. It missed them by 0.51 eV on average (95% of their mean), mostly binding too strongly, and changes between like cases by 0.30 eV (326%). The other methods' errors in the energies were 83% in rev-vdW-DF2, 78% in RPBE-D3, 101% in HSE06-D3 and 93% in ωB97M-V. All but one of those cases set a powder against the best site of a small patch of glass, which has deep hollows and strained Si. They leave out additions across a Si–O bond, by a rule made after the first results. On quartz, the one crystal, r²SCAN+rVV10's error was 5%. None of those adsorbates had P. In 76 adsorptions of molecules on silicon and, less often, its oxide and nitride, mostly weak ones, the mean differences from our values corrected to CCSD(T) were 8% (0.05 eV) for r²SCAN+rVV10, 10% for rev-vdW-DF2, 12% for ωB97M-V, 15% for RPBE-D3 and 17% for HSE06-D3. In 70 random cases, two searches that were at least as thorough as this one differed by over 0.05 eV in five (by up to 1.2 eV, or about 50%), and in a sixth only one of them found a minimum with the molecule whole. So a lower structure is missed in a few per cent or more. In 25 cases, 1.3 to 2 times the area moved the energy by 0.02 eV on average (1%), and 0.19 at most. In 27 cases on nine crystalline faces, a slab half as thick again moved it by 0.01 eV on average (1%) and 0.08 at most, but on rutile TiO₂(110) the thickness moved it by up to 0.3 eV (12%).", "adsorption_energy_eV": {"r²SCAN+rVV10": -0.69, "rev-vdW-DF2": -0.65, "RPBE-D3": -0.64, "HSE06-D3": -0.78, "ωB97M-V": -0.64}, "agreement": "The 5 functionals agree on the sign. They span 0.14 eV, or 20% of r²SCAN+rVV10's value.", "log10_of_the_desorption_rate_per_s": {"about": "Only an estimate, which takes the binding energy for the barrier. Its prefactor of 1e16 per second is assumed, and could be off by two or three powers of ten. Each 0.1 eV of error in the energy is about another, and r²SCAN+rVV10 mostly binds too strongly, so the true rate is probably higher, and may lie outside the range. A reaction may come first.", "150 °C": {"r²SCAN+rVV10": 8, "range_over_the_functionals": [7, 8]}, "300 °C": {"r²SCAN+rVV10": 10, "range_over_the_functionals": [9, 10]}}, "in_r²SCAN+rVV10": {"geometry": {"about": "A bond here is a distance within 0.4 Å of the sum of two covalent radii, or 0.3 Å with H.", "binding": "No atom of it is within bonding distance of the surface, and it has no ordinary hydrogen bond.", "pair_that_comes_nearest_to_a_bond_ang": {"adsorbate P to surface H": 2.18}, "height_of_its_lowest_C_over_the_outermost_O_ang": 1.28, "its_most_changed_bonds_free_and_adsorbed_ang": {"P–C": [[1.842, 1.829], [1.842, 1.83], [1.842, 1.832]]}, "largest_move_in_the_slab_but_for_H_ang": {"O": 0.34}, "shortest_distance_to_its_periodic_images_ang": 8.68}, "parts_of_the_energy_eV": {"straining_the_slab": 0.15, "straining_the_adsorbate": 0.03, "joining_the_two_in_those_shapes": -0.87}, "rVV10's_term_within_the_whole_eV": -0.23, "bader_charges_e": {"net_on_the_adsorbate's_atoms": 0.11}, "dipole_of_the_free_adsorbate_debye": 1.3, "shift_of_the_vacuum_level_on_adsorption_eV": -0.46, "structure": {"about": "In Å, from the slab's nearest atom, with z along the outward normal.", "cell_ang": [[12.857, 0.0, 0.0], [-2.052, 12.692, 0.0], [0.0, 0.0, 29.0]], "adsorbate": ["P -1.40 -0.90 1.42", "C -0.89 -1.13 3.16", "H -1.65 -1.67 3.73", "H 0.04 -1.70 3.20", "H -0.72 -0.16 3.63", "C -1.82 -2.61 0.93", "H -2.56 -3.05 1.60", "H -0.92 -3.22 0.94", "H -2.22 -2.60 -0.08", "C -3.05 -0.13 1.62", "H -3.69 -0.74 2.26", "H -3.52 -0.03 0.64", "H -2.94 0.86 2.05"], "nearest_atoms_of_the_slab": ["H 0.00 0.00 0.00", "O -3.62 -0.99 -1.71", "O -2.51 -4.30 -2.16", "O -5.16 -2.71 -0.37", "O 0.07 -4.16 -1.71", "H -5.01 -3.67 -0.33", "O -1.54 -5.88 -0.37", "O 0.57 0.35 -0.75", "O -1.12 -0.84 -2.50", "Si -4.90 -1.98 -1.79", "Si -1.19 -5.16 -1.80", "O -2.46 1.36 -2.27", "Si -2.59 -0.20 -2.68", "H -2.09 3.43 -0.40", "H -1.20 -6.77 -0.24", "O -3.01 3.44 -0.70", "O -4.69 -3.09 -2.95", "H -3.86 -6.05 -0.39"]}}, "orbital_levels_from_the_vacuum_eV": {"about": "A thin slab's edges differ from a thick crystal's, and may be those of either face. An empty level within 1.2 eV of the vacuum is left out.", "r²SCAN+rVV10": {"clean_slab_over_the_whole_zone": {"highest_filled": -8.31, "lowest_empty": -1.59}, "free_adsorbate": {"highest_filled": -5.41}, "with_the_adsorbate_on_the_mesh": {"highest_filled": -5.94, "shares_of_those_on_the_adsorbate": [0.77]}}, "HSE06": {"clean_slab_over_the_whole_zone": {"highest_filled": -9.17, "lowest_empty": -1.4}, "free_adsorbate": {"highest_filled": -5.97}, "with_the_adsorbate_on_the_mesh": {"highest_filled": -6.47, "shares_of_those_on_the_adsorbate": [0.78]}}}, "runs_below": "They are those on the slab with its adsorbate, and any that ran out of memory. The references' had like inputs, and are left out with their warnings. The first steps were stopped after six on purpose, which the DFT code can call a failure.", "run_times": ["relaxations with a learned potential, and not DFT (125 atoms): 58 s on one shared H100.", "search for poses with the learned potential PET-MAD-S 1.6.0 and D3 (125 atoms): 923 s on 16 vCPUs (Intel Xeon).", "r²SCAN+rVV10 first steps from several poses in the DFT code, 3 runs (125 atoms): 301 to 505 s each on 8 vCPUs (AMD EPYC, Intel Xeon).", "r²SCAN+rVV10 relaxation, 4 runs (125 atoms): 45 to 353 s each on 8 vCPUs (AMD EPYC).", "r²SCAN+rVV10 single point, 2 runs (125 atoms): 123 to 228 s each on 8 vCPUs (AMD EPYC).", "rev-vdW-DF2 and RPBE single points (125 atoms): 38 s on 8 vCPUs (AMD EPYC).", "HSE06 single point (125 atoms): 12 s on one H200.", "ωB97M-V single point (125 atoms): 21 s on one H200."]}